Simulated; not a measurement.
{"material": "YIn₃ on Ge(110)", "family": "metallic compounds on silicon and germanium", "design": {"semiconductor": "Ge", "face": "(110)", "contact": "YIn3"}, "name": "YIn₃ on Ge(110)", "semiconductor": "Ge", "semiconductor_face": "(110)", "contact": "YIn3", "contact_structure": "relaxed from COD 1539399", "contact_space_group": "Pm-3m", "spin": "none, so any magnetic order is left out", "terminating_element": null, "segregated_element": null, "method": "Periodic cells of alternating semiconductor and contact, each with two interfaces and its own orientation of the contact, which takes the strain. The learned potential PET-MAD chose each cell's endings and arrangement. Our DFT code then relaxed all but the semiconductor's middle in r²SCAN (PAW, 480 eV). A barrier joins r²SCAN's Fermi level to the bulk's HSE06 band edges through the electrostatic potential in that middle, with spin–orbit coupling in the valence edge. It and the interface energy are means of the cell's two interfaces. The interface energy is against the bulk semiconductor and the strained contact, whose strain energy is the learned potential's, at the chemical potentials given, which are in the middle of any range that is left free, and against the pure element for any added atoms. That with no reservoir has each cell at the potentials that favour it least, of those that the two crystals allow. A relaxation has settled once its forces are under 0.12 eV/Å and the next step promises under 0.03 eV, or once they are under 0.35 eV/Å and two steps have gained under 0.03 eV.", "check_against_measurements": {"summary": "This method failed its comparison with measurements on such contacts. Against published barriers of 12 compound contacts on Si and Ge, half of them sputtered nitrides and most with one reading, it was 0.30 eV off (root mean square). The difference between two contacts was 0.36 eV off, which is worse than the 0.26 eV of predicting none, and had the right sign in only 7 of 18 pairs that differ by 0.2 eV or more. Three of the nitrides, including the worst miss, had an amorphous layer at the interface, which the calculation lacks, but it fails without them too. SiGe and interface energies are unchecked. So these values are this method's, and aren't known to be a real contact's.", "properties": {}}, "known_limit": "In the comparison with measurements, six of the seven contacts on Ge whose electron barriers were calculated under 0.35 eV measure 0.49 to 0.60 eV. So a low calculated electron barrier on Ge, or a high one for holes, is probably not a real contact's.", "notes": ["with one cell, the barrier is that of the arrangement found, and another search could give a different one", "every interface is clean and at 0 K; the search lets the outer 3 to 4 Å of each crystal mix, which for a reactive metal can take up most or all of the contact, as that may be only 11 Å thick", "the search is short and can miss the lowest arrangement, and the barriers have no image lowering or band bending", "the k-mesh is shifted to leave out the zone's centre, so states at a band's very edge aren't sampled; a negative barrier means that the Fermi level lies in the band, and its size is rough", "VASP supplied the band edges' small steps from the k-mesh to the true extrema, and the spin–orbit shift"], "electron_barrier_eV": 0.51, "hole_barrier_eV": 0.14, "hse06_band_gap_eV": 0.65, "interface_energy_J_per_m2": 0.41, "interface_energy_with_no_reservoir_J_per_m2": 0.95, "values_are": "means over the cells", "cells_without_a_result": 0, "barrier_standard_error_eV": 0.14, "barrier_standard_error_is": "from the 0.14 eV by which such a contact's cells usually scatter", "chemical_potentials_against_the_elements_eV": {"Ge": 0.0, "Y": -1.08, "In": -0.36}, "cells": [{"contact_face": "(110)", "contact_strains_percent": [0.4, 0.4], "area_angstrom2": 91.1, "formula": "Ge100In37Y18", "electron_barrier_eV": 0.51, "hole_barrier_eV": 0.14, "interface_energy_J_per_m2": 0.41, "k_mesh": [4, 2, 1], "largest_force_eV_per_angstrom": 0.067, "relaxation_settled": true, "thickest_mixed_layer_angstrom": 0.0, "contact_atoms": 55, "contact_atoms_over_3.6_angstrom_from_the_semiconductors": 38, "structure_from_the_learned_potential": {"lattice_angstrom": [[8.027, 0.0, 0.0], [0.0, 11.351, 0.0], [-0.18, -5.662, 40.381]], "species": ["In", "In", "In", "Y", "Y", "Y", "In", "In", "In", "In", "In", "In", "Y", "In", "In", "Y", "Y", "Y", "Y", "Ge", "Ge", "Ge", "Ge", "Ge", "Ge", "Ge", "Ge", "Ge", "Ge", "Ge", "Ge", "Ge", "Ge", "Ge", "Ge", "Ge", "Ge", "Ge", "Ge", "Ge", "Ge", "Ge", "Ge", "Ge", "Ge", "Ge", "Ge", "Ge", "Ge", "Ge", "Ge", "Ge", "Ge", "Ge", "Ge", "Ge", "Ge", "Ge", "Ge", "Ge", "Ge", "Ge", "Ge", "Ge", "Ge", "Ge", "Ge", "Ge", "Ge", "Ge", "Ge", "Ge", "Ge", "Ge", "Ge", "Ge", "Ge", "Ge", "Ge", "Ge", "Ge", "Ge", "Ge", "Ge", "Ge", "Ge", "Ge", "Ge", "Ge", "Ge", "Ge", "Ge", "Ge", "Ge", "Ge", "Ge", "Ge", "Ge", "Ge", "Ge", "Ge", "Ge", "Ge", "Ge", "Ge", "Ge", "Ge", "Ge", "Ge", "Ge", "Ge", "Ge", "Ge", "Ge", "Ge", "Ge", "Ge", "Ge", "Ge", "In", "Y", "Y", "Y", "Y", "In", "In", "In", "In", "In", "In", "In", "Y", "Y", "In", "In", "In", "Y", "In", "In", "In", "In", "In", "In", "In", "In", "In", "Y", "Y", "Y", "In", "In", "In", "In", "In", "In"], "cartesian_positions_angstrom": [[3.002, 9.221, -17.857], [0.237, 1.693, -17.713], [5.774, 5.396, -17.706], [5.575, 11.181, -17.643], [0.435, 7.257, -17.625], [3.007, 3.546, -17.574], [0.344, 10.191, -16.247], [5.659, 8.261, -16.244], [2.728, 0.66, -16.222], [3.287, 6.438, -16.218], [5.71, 2.718, -16.092], [0.302, 4.364, -16.089], [2.996, 9.226, -14.685], [6.011, 10.699, -14.448], [8.02, 7.754, -14.438], [5.853, 5.473, -14.321], [0.164, 1.614, -14.312], [1.954, 5.5, -13.691], [4.062, 1.6, -13.692], [8.018, 10.113, -12.314], [6.034, 8.35, -12.311], [4.081, 10.056, -12.17], [1.913, 2.811, -12.155], [4.111, 4.291, -12.157], [1.941, 8.395, -12.164], [6.152, 2.696, -12.117], [7.894, 4.396, -12.121], [8.024, 11.313, -10.106], [6.031, 7.139, -10.11], [1.988, 1.446, -10.077], [4.043, 5.654, -10.077], [4.038, 0.025, -10.076], [1.989, 7.07, -10.074], [6.061, 1.438, -10.0], [7.991, 5.658, -10.004], [6.021, 8.509, -8.055], [8.029, 9.938, -8.055], [2.008, 8.506, -8.052], [4.015, 9.94, -8.054], [2.014, 2.83, -8.033], [4.009, 4.267, -8.034], [6.016, 2.851, -8.004], [8.033, 4.247, -8.006], [6.02, 7.095, -6.02], [6.02, 1.419, -6.02], [2.007, 7.095, -6.02], [2.007, 1.419, -6.02], [0.0, 0.0, -6.02], [0.0, 5.676, -6.02], [4.013, 0.0, -6.02], [4.013, 5.676, -6.02], [0.0, 9.932, -4.013], [0.0, 4.257, -4.013], [4.013, 9.932, -4.013], [4.013, 4.257, -4.013], [2.007, 2.838, -4.013], [2.007, 8.514, -4.013], [6.02, 2.838, -4.013], [6.02, 8.514, -4.013], [2.007, 1.419, -2.007], [2.007, 7.095, -2.007], [6.02, 1.419, -2.007], [6.02, 7.095, -2.007], [4.013, 5.676, -2.007], [4.013, 0.0, -2.007], [0.0, 5.676, -2.007], [0.0, 0.0, -2.007], [4.013, 4.257, 0.0], [4.013, 9.932, 0.0], [0.0, 4.257, 0.0], [0.0, 9.932, 0.0], [6.02, 8.514, 0.0], [6.02, 2.838, 0.0], [2.007, 8.514, 0.0], [2.007, 2.838, 0.0], [6.02, 7.095, 2.007], [6.02, 1.419, 2.007], [2.007, 7.095, 2.007], [2.007, 1.419, 2.007], [0.0, 0.0, 2.007], [0.0, 5.676, 2.007], [4.013, 0.0, 2.007], [4.013, 5.676, 2.007], [0.0, 9.932, 4.013], [0.0, 4.257, 4.013], [4.013, 9.932, 4.013], [4.013, 4.257, 4.013], [2.007, 2.838, 4.013], [2.007, 8.514, 4.013], [6.02, 2.838, 4.013], [6.02, 8.514, 4.013], [2.007, 1.419, 6.02], [2.007, 7.095, 6.02], [6.02, 1.419, 6.02], [6.02, 7.095, 6.02], [4.013, 5.676, 6.02], [4.013, 0.0, 6.02], [0.0, 5.676, 6.02], [0.0, 0.0, 6.02], [0.033, 9.876, 7.989], [0.026, 4.229, 8.012], [5.974, 8.524, 8.015], [5.984, 2.859, 8.024], [3.974, 9.946, 8.047], [3.982, 4.297, 8.079], [2.037, 2.808, 8.062], [2.033, 8.451, 8.084], [0.126, 0.045, 9.901], [5.878, 6.98, 9.936], [5.984, 1.279, 9.935], [0.015, 5.753, 9.945], [3.906, 11.197, 10.161], [2.157, 1.602, 10.219], [2.085, 7.179, 10.229], [3.895, 5.472, 10.284], [5.764, 8.524, 11.827], [5.718, 2.799, 11.87], [7.939, 4.228, 11.884], [7.849, 9.913, 11.908], [2.735, 9.143, 12.36], [0.247, 1.436, 12.535], [2.967, 3.65, 12.648], [0.249, 7.131, 12.835], [5.127, 11.147, 12.866], [5.491, 5.515, 12.999], [2.852, 6.392, 14.469], [2.695, 0.84, 14.516], [5.544, 8.272, 14.636], [5.584, 2.564, 14.659], [0.056, 10.259, 14.643], [0.21, 4.382, 14.669], [2.816, 9.23, 16.074], [5.516, 5.451, 16.255], [0.151, 7.35, 16.099], [2.871, 3.573, 16.087], [5.453, 11.136, 16.126], [0.149, 1.656, 16.343], [0.178, 10.16, 17.852], [2.79, 6.4, 17.72], [5.513, 2.626, 17.869], [2.862, 0.722, 17.733], [5.451, 8.294, 17.856], [0.146, 4.504, 17.859], [0.194, 1.651, 19.524], [2.817, 9.237, 19.447], [5.461, 5.473, 19.495], [5.532, 11.128, 19.402], [0.118, 7.339, 19.389], [2.83, 3.563, 19.373], [5.464, 8.318, 21.086], [0.105, 4.504, 21.06], [2.885, 0.682, 21.031], [0.177, 10.147, 21.092], [2.759, 6.438, 21.023], [5.538, 2.61, 21.066]]}, "structure_relaxed_in_r2scan": {"lattice_angstrom": [[8.027, 0.0, 0.0], [0.0, 11.351, 0.0], [-0.174, -5.653, 40.399]], "species": ["In", "In", "In", "Y", "Y", "Y", "In", "In", "In", "In", "In", "In", "Y", "In", "In", "Y", "Y", "Y", "Y", "Ge", "Ge", "Ge", "Ge", "Ge", "Ge", "Ge", "Ge", "Ge", "Ge", "Ge", "Ge", "Ge", "Ge", "Ge", "Ge", "Ge", "Ge", "Ge", "Ge", "Ge", "Ge", "Ge", "Ge", "Ge", "Ge", "Ge", "Ge", "Ge", "Ge", "Ge", "Ge", "Ge", "Ge", "Ge", "Ge", "Ge", "Ge", "Ge", "Ge", "Ge", "Ge", "Ge", "Ge", "Ge", "Ge", "Ge", "Ge", "Ge", "Ge", "Ge", "Ge", "Ge", "Ge", "Ge", "Ge", "Ge", "Ge", "Ge", "Ge", "Ge", "Ge", "Ge", "Ge", "Ge", "Ge", "Ge", "Ge", "Ge", "Ge", "Ge", "Ge", "Ge", "Ge", "Ge", "Ge", "Ge", "Ge", "Ge", "Ge", "Ge", "Ge", "Ge", "Ge", "Ge", "Ge", "Ge", "Ge", "Ge", "Ge", "Ge", "Ge", "Ge", "Ge", "Ge", "Ge", "Ge", "Ge", "Ge", "Ge", "In", "Y", "Y", "Y", "Y", "In", "In", "In", "In", "In", "In", "In", "Y", "Y", "In", "In", "In", "Y", "In", "In", "In", "In", "In", "In", "In", "In", "In", "Y", "Y", "Y", "In", "In", "In", "In", "In", "In"], "cartesian_positions_angstrom": [[3.008, 9.218, -17.841], [0.235, 1.71, -17.681], [5.767, 5.371, -17.678], [5.621, 11.14, -17.663], [0.386, 7.297, -17.653], [3.009, 3.545, -17.63], [0.368, 10.208, -16.216], [5.644, 8.237, -16.201], [2.786, 0.668, -16.208], [3.24, 6.427, -16.207], [5.703, 2.706, -16.056], [0.302, 4.376, -16.068], [2.994, 9.222, -14.711], [5.982, 10.717, -14.48], [8.042, 7.726, -14.477], [5.864, 5.499, -14.322], [0.161, 1.581, -14.324], [1.96, 5.55, -13.58], [4.048, 1.546, -13.57], [8.025, 10.121, -12.307], [6.06, 8.341, -12.291], [4.085, 10.011, -12.149], [1.898, 2.814, -12.127], [4.118, 4.29, -12.126], [1.968, 8.431, -12.144], [6.156, 2.704, -12.092], [7.888, 4.395, -12.089], [8.026, 11.314, -10.104], [6.036, 7.135, -10.098], [1.983, 1.444, -10.059], [4.051, 5.654, -10.056], [4.027, 0.019, -10.074], [2.008, 7.08, -10.068], [6.054, 1.422, -9.992], [8.007, 5.677, -9.99], [6.02, 8.513, -8.05], [8.032, 9.938, -8.053], [2.011, 8.509, -8.045], [4.013, 9.941, -8.048], [2.017, 2.832, -8.027], [4.013, 4.263, -8.025], [6.019, 2.85, -8.007], [8.037, 4.245, -8.007], [6.02, 7.095, -6.02], [6.02, 1.419, -6.02], [2.007, 7.095, -6.02], [2.007, 1.419, -6.02], [0.0, 0.0, -6.02], [0.0, 5.676, -6.02], [4.013, 0.0, -6.02], [4.013, 5.676, -6.02], [0.0, 9.932, -4.013], [0.0, 4.257, -4.013], [4.013, 9.932, -4.013], [4.013, 4.257, -4.013], [2.007, 2.838, -4.013], [2.007, 8.514, -4.013], [6.02, 2.838, -4.013], [6.02, 8.514, -4.013], [2.007, 1.419, -2.007], [2.007, 7.095, -2.007], [6.02, 1.419, -2.007], [6.02, 7.095, -2.007], [4.013, 5.676, -2.007], [4.013, 0.0, -2.007], [0.0, 5.676, -2.007], [0.0, 0.0, -2.007], [4.013, 4.257, 0.0], [4.013, 9.932, 0.0], [0.0, 4.257, 0.0], [0.0, 9.932, 0.0], [6.02, 8.514, 0.0], [6.02, 2.838, 0.0], [2.007, 8.514, 0.0], [2.007, 2.838, 0.0], [6.02, 7.095, 2.007], [6.02, 1.419, 2.007], [2.007, 7.095, 2.007], [2.007, 1.419, 2.007], [0.0, 0.0, 2.007], [0.0, 5.676, 2.007], [4.013, 0.0, 2.007], [4.013, 5.676, 2.007], [0.0, 9.932, 4.013], [0.0, 4.257, 4.013], [4.013, 9.932, 4.013], [4.013, 4.257, 4.013], [2.007, 2.838, 4.013], [2.007, 8.514, 4.013], [6.02, 2.838, 4.013], [6.02, 8.514, 4.013], [2.007, 1.419, 6.02], [2.007, 7.095, 6.02], [6.02, 1.419, 6.02], [6.02, 7.095, 6.02], [4.013, 5.676, 6.02], [4.013, 0.0, 6.02], [0.0, 5.676, 6.02], [0.0, 0.0, 6.02], [0.027, 9.878, 7.989], [0.028, 4.226, 8.004], [5.978, 8.52, 8.02], [5.983, 2.864, 8.021], [3.981, 9.95, 8.039], [3.979, 4.301, 8.077], [2.033, 2.805, 8.06], [2.03, 8.463, 8.064], [0.155, 0.058, 9.902], [5.862, 6.975, 9.944], [5.993, 1.281, 9.928], [0.015, 5.766, 9.937], [3.904, 11.196, 10.145], [2.165, 1.621, 10.224], [2.093, 7.206, 10.196], [3.879, 5.463, 10.292], [5.757, 8.547, 11.815], [5.73, 2.783, 11.881], [7.935, 4.204, 11.865], [7.824, 9.913, 11.905], [2.719, 9.161, 12.33], [0.272, 1.417, 12.557], [2.966, 3.659, 12.666], [0.271, 7.125, 12.776], [5.113, 11.144, 12.834], [5.519, 5.503, 13.005], [2.85, 6.44, 14.42], [2.727, 0.853, 14.521], [5.573, 8.268, 14.625], [5.586, 2.556, 14.648], [0.059, 10.257, 14.656], [0.221, 4.372, 14.655], [2.837, 9.219, 16.138], [5.503, 5.447, 16.255], [0.16, 7.361, 16.081], [2.868, 3.572, 16.099], [5.445, 11.13, 16.117], [0.146, 1.65, 16.351], [0.182, 10.162, 17.858], [2.82, 6.4, 17.757], [5.523, 2.623, 17.863], [2.838, 0.728, 17.769], [5.474, 8.285, 17.849], [0.153, 4.518, 17.847], [0.168, 1.662, 19.52], [2.826, 9.227, 19.47], [5.479, 5.469, 19.492], [5.505, 11.119, 19.408], [0.14, 7.352, 19.407], [2.834, 3.568, 19.383], [5.49, 8.311, 21.091], [0.126, 4.515, 21.068], [2.854, 0.703, 21.055], [0.167, 10.17, 21.094], [2.798, 6.43, 21.051], [5.522, 2.605, 21.082]]}}], "notes_on_the_results": {"notes": ["the search could add or remove atoms at the chemical potentials given, as if from a reservoir, and the interface energy includes what that gained; had the two crystals been their only source, with pure elements left over, the same cells would give 0.95 J/m², or less if those elements reacted in turn"]}, "run_times": ["structure search with the learned potential PET-MAD, 2 runs (118 to 155 atoms): 402 to 647 s each on 16 vCPUs (AMD EPYC, Intel Xeon).", "r²SCAN relaxation in our DFT code (155 atoms): 162 s on 16 vCPUs (AMD EPYC).", "r²SCAN single point in our DFT code (155 atoms): 144 s on 60 vCPUs (AMD EPYC)."]}